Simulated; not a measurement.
{"formula": "TmAs", "space_group": "Fm-3m", "property": "a lanthanide's 4f levels, the gap with them, and whether a valence holds", "method": {"name": "r²SCAN+U on the 4f shell, starting from the crystal as relaxed in r²SCAN", "program": "our DFT code", "settings": {"U": 5, "valence": 3}, "run_in": "r²SCAN+U, with Tm³⁺ and U = 5 eV", "in_general": "The crystal is recalculated, unmoved, with U on the 4f electrons, their spins usually parallel, without spin–orbit coupling or multiplets. Gaps are mostly too narrow: at U = 5 eV, EuO gets 0.3 eV in its measured cell, against 0.9 measured (Steeneken, arXiv:1203.6771), and less if relaxed without U. Trivalent ions' 4f levels lie 1.5 to 2.5 eV too low against anions' states, which widens Ce³⁺'s gaps. Our DFT code or VASP gives the states and their weights on the 4f shell, and our own scripts steer the shell to its valence and read the levels from those weights.", "caveats": ["The U of 5 eV was chosen here among published values, partly by the measured gaps of the lanthanides' sesquioxides, which may have included this crystal.", "Our PAW files hold the 4f electrons of Tm in the core, as those of a trivalent ion, so its 4f moments and levels are left out unless a method treats that shell by name."]}, "notes": ["Which orbitals are filled was chosen by a search in PBEsol+U, which doesn't prove that no filling is lower."], "values": {"band_gap_with_the_4f_electrons_by_r²SCAN+U_in_eV": 0, "position_of_the_highest_filled_4f_level_by_r²SCAN+U_in_eV": -5.3, "position_of_the_lowest_empty_4f_level_by_r²SCAN+U_in_eV": 1.1, "whether_the_4f_shell_keeps_its_valence_in_r²SCAN+U": true}, "structure": {"cell": {"a": 5.716}, "sites": [["Tm", "4a", 0, 0, 0], ["As", "4b", 0.5, 0.5, 0.5]], "relaxed_in": "r²SCAN", "starting_structure": "a measured one from the Crystallography Open Database"}, "notes_on_the_results": {"notes": ["4f levels: our DFT code calculated the crystal again in r²SCAN+U, with U − J = 5 eV on Tm's 4f electrons, which are in the valence, without spin–orbit coupling and without moving an atom. It started Tm as Tm³⁺, 4f¹², with all 4f spins parallel.", "The shell keeps that count. Its empty orbitals take 0.03 electrons more, by mixing with the neighbours' states.", "The highest filled 4f level is centred 5.3 eV below the Fermi level, and the lowest empty one 1.1 eV above the Fermi level.", "Band gap with the 4f electrons: none.", "The spin moment on Tm is 2.00 μB, and the net spin moment 2.01 μB per formula unit. By Hund's rules the free ion has an orbital moment too, which is left out here, and which adds to the spin, for J = 6 and gJ = 7.00 μB."]}, "run_times": {"this_calculation": ["Our DFT code, r²SCAN+U ground state, after a search of 4f occupations in PBEsol+U (2 atoms, 7×7×7 k-mesh, spin-polarised): 48 s on 16 vCPUs (AMD EPYC)."]}}